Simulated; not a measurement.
{"formula": "Li2Cr(CO3)(PO4)", "space_group": "P2_1", "property": "relaxed structure and formation energy", "method": {"name": "r²SCAN+U (U = 1 eV on Cr)", "program": "dft", "known_error": "On oxides and halides with a U in our tests, it missed measured formation enthalpies by 0.03 eV per atom and volumes by 1% on average. Its competing phases and elements may have used any of our builds. Put on one zero, their energies agreed within 0.13 meV per atom in nine of ten, but about one magnetic run in fifty ended in another state."}, "notes": ["A learned potential took the relaxation's first steps, and DFT finished it. No distortion of lower symmetry was looked for, except any that an order of spins or orbitals brings, so the crystal may be unstable against one.", "The hull is built from a list of measured and predicted phases of these elements, in the same method. Most of those were relaxed by a learned potential and then loosely by DFT, which in a few left the potential's cell as it was.", "The energies of the metals with a U, and of O₂, F₂ and Cl₂, each have a shift that is fitted to measured formation enthalpies.", "A label such as Li1 counts that element's sites, in the structure's order.", "The formation energy is relative to bcc Li, Cr's fitted energy, graphite, black P (measured enthalpies usually start from red P or else from white P, which lies higher) and O₂'s fitted energy.", "The relaxed crystal is itself among the listed phases, one from the Materials Project.", "Its gap is called direct or indirect in the zone of the magnetic cell, which is twice as large as the crystal's primitive cell and folds its bands.", "In our tests on oxides, the gap in r²SCAN with a U missed measured ones by 0.5 eV on average, and was about as often too wide as too narrow.", "r²SCAN+U can choose the wrong magnetic order, or give one to a crystal that really has none."], "caution": "Some of these results are doubtful; see the notes after them.", "values": {"formation_energy_eV_per_atom": -2.287, "energy_above_hull_meV_per_atom": 27, "band_gap_eV": 3.61, "gap_is_direct": false, "least_direct_gap_eV": 3.64, "density_g_per_cm3": 2.86, "volume_Å3_per_atom": 10.7, "magnetic_order": "antiferromagnetic", "kind_of_order_is_decided_in_this_method": true, "net_moment_μB_per_formula_unit": 0.0, "dimensions_of_bonding": 3, "is_polar": true, "nearest_neighbours_Å": {"C–O": 1.25, "P–O": 1.52, "Li–O": 1.92, "Cr–O": 1.95}, "neighbours": {"Li1": "4 O at 1.92 to 2.13 Å [LiO₄, with angles of 70 to 128°; 1 more O at 2.84 Å]", "Li2": "5 O at 1.98 to 2.15 Å", "Cr": "6 O at 1.95 to 2.06 Å [CrO₆ octahedron, angles 65 to 103°]", "C": "3 O (1 at 1.25, 1 at 1.30 and 1 at 1.31 Å)", "P": "4 O (1 at 1.52, 1 at 1.54 and 2 at 1.55 Å)", "O1 and O7": "1 C at 1.30 to 1.31 Å, 1 Li at 1.92 to 2.15 Å and 1 Cr at 1.99 to 2.06 Å", "O2, O4 and O6": "1 P at 1.52 to 1.55 Å, 1 Cr at 1.95 to 1.98 Å and 1 Li at 2.02 to 2.14 Å", "O3": "1 P at 1.55 Å, 1 Cr at 2.00 Å and 2 Li at 2.12 and 2.13 Å", "O5": "1 C at 1.25 Å and 2 Li at 1.97 and 1.98 Å"}, "shortest_distances_of_other_pairs_Å": {"Li–Cr": 2.96, "Li–Li": 3.18}, "lowest_mixture_of_other_formulas": [{"formula": "LiCr(CO3)2", "space_group": "R-3", "share_of_atoms": 0.417, "formation_energy_eV_per_atom": -1.935, "structure_is_from": "the Materials Project"}, {"formula": "Li3Cr2(PO4)3", "space_group": "R-3", "share_of_atoms": 0.417, "formation_energy_eV_per_atom": -2.554, "structure_is_from": "the Materials Project"}, {"formula": "Li3PO4", "space_group": "Pmn2_1", "share_of_atoms": 0.167, "formation_energy_eV_per_atom": -2.662, "structure_is_from": "the Materials Project"}], "energy_above_that_mixture_meV_per_atom": 27}, "structure": {"cell": {"a": 4.977, "b": 6.304, "c": 8.227, "beta": 95.97}, "sites": [["Li", "2a", 0.2086, 0, 0.0999], ["Li", "2a", 0.2642, 0.2806, 0.7221], ["Cr", "2a", 0.2054, 0.4919, 0.3237], ["C", "2a", 0.3261, 0.4923, 0.047], ["P", "2a", 0.2707, 0.9954, 0.4176], ["O", "2a", 0.0738, 0.4901, 0.0782], ["O", "2a", 0.1341, 0.0141, 0.5733], ["O", "2a", 0.1635, 0.8073, 0.3074], ["O", "2a", 0.2094, 0.1838, 0.3009], ["O", "2a", 0.4002, 0.4645, 0.908], ["O", "2a", 0.4216, 0.467, 0.5392], ["O", "2a", 0.4952, 0.5199, 0.1764]], "relaxed_in": "r²SCAN+U (U = 1 eV on Cr)", "before_relaxation": {"source": "a calculated one from the Materials Project", "space_group": "P2_1", "cell": {"a": 5.07, "b": 6.41, "c": 8.337, "beta": 96.06}, "sites": [["Li", "2a", 0.2184, 0, 0.0992], ["Li", "2a", 0.2609, 0.2852, 0.7188], ["Cr", "2a", 0.204, 0.4923, 0.3241], ["C", "2a", 0.3174, 0.4931, 0.0453], ["P", "2a", 0.2712, 0.996, 0.4183], ["O", "2a", 0.0681, 0.4899, 0.0779], ["O", "2a", 0.1371, 0.0163, 0.5739], ["O", "2a", 0.1638, 0.8088, 0.3095], ["O", "2a", 0.2108, 0.1826, 0.3016], ["O", "2a", 0.3893, 0.4657, 0.9066], ["O", "2a", 0.424, 0.4673, 0.5392], ["O", "2a", 0.4877, 0.5214, 0.1733]]}}, "notes_on_the_results": {"notes": ["Through its 4 O, Li1 shares an edge with 1 P, and corners with 2 Li (Li–O–Li 98 to 107°), 3 Cr and 2 C. Through its 5 O, Li2 shares an edge with 1 Cr, and corners with 2 Li (Li–O–Li 98 to 107°), 2 Cr, 2 C and 3 P. Through its 6 O, Cr shares edges with 1 Li and 1 C, and corners with 5 Li and 4 P. Through its 3 O, C shares an edge with 1 Cr, and corners with 4 Li. Through its 4 O, P shares an edge with 1 Li, and corners with 3 Li and 4 Cr.", "Another structure of this formula, one from the Materials Project in space group P2_1/m, lies 2 meV per atom above the crystal, which counts as a tie, and has nearly the same volume.", "Occupations of the d shells' natural orbitals, out of 1 for each spin, with U = 1 eV on Cr: Cr, majority 0.98 × 3, 0.30, 0.28 and minority 0.23, 0.22, 0.09, 0.08, 0.06."]}, "run_times": {"relaxation_and_ground_state": ["The learned potential PET-OMat, first guess at the structure, which DFT may not use (24 atoms): 12 s on 4 vCPUs (Intel Xeon).", "r²SCAN+U single point, 5 runs (24 atoms): from 16 s (36 k-points, light settings) to 29 s (40 k-points, spin-polarised, light settings) on 4 vCPUs, summing to 1.9 min.", "r²SCAN+U single point, 13 runs (spin-polarised): from 9 s (24 atoms, 48 k-points, light settings) to 3.6 min (48 atoms, 80 k-points) on 16 vCPUs, summing to 7.1 min.", "r²SCAN+U relaxation (24 atoms, 36 k-points, spin-polarised, 6 steps): 11 s on 16 vCPUs (AMD EPYC).", "r²SCAN+U single point with band energies, 2 runs (48 atoms, 80 k-points, spin-polarised): 3.7 min (bands at 109 k-points) and 6.9 min (bands at 126 k-points) on 16 vCPUs (AMD EPYC).", "Together these used 4.9 vCPU-hours."]}}